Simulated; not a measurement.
{"formula": "Ca2BiSbO6", "space_group": "R3", "property": "electric field gradients and quadrupole couplings", "method": {"name": "r²SCAN", "program": "dft", "known_error": "In our tests on 74 crystals, 83 quadrupole couplings of various elements lay typically 10% from the measured ones, and within 25% four times in five, though small ones can be far off."}, "notes": ["The gradients are for atoms at rest. Vzz is the tensor's principal value of largest size. A coupling is the size of eQVzz/h, for the isotope's tabulated quadrupole moment Q (Stone, IAEA, INDC(NDS)-0833, 2021, and for Bi arXiv:2503.19488). A site's number counts its element's sites in the structure's order. The gradients are calculated with harder PAW data than usual, which can change the gradients at elements other than Bi by about a tenth.", "Spin–orbit coupling is left out, which can move the gradients at and beside Bi and Sb. In our tests it moved some heavy elements' by next to nothing, and Bi's in Bi₂Se₃ by over half.", "The remaining notes are on the crystal's structure and ground state.", "With spin–orbit coupling a gap in r²SCAN is usually too narrow, so it needn't be nearer the real one than the gap without."], "values": {"sites": {"Ca1": {"Vzz_1e21_V_per_m2": 3.54, "asymmetry": 0.0, "isotope": "43Ca", "quadrupole_coupling_size_MHz": 3.49, "highest_NQR_line_MHz": 0.749}, "Ca2": {"Vzz_1e21_V_per_m2": 1.54, "asymmetry": 0.0, "isotope": "43Ca", "quadrupole_coupling_size_MHz": 1.52, "highest_NQR_line_MHz": 0.325}, "Bi": {"Vzz_1e21_V_per_m2": 2.28, "asymmetry": 0.0, "Vzz_axis": "along c", "isotope": "209Bi", "quadrupole_coupling_size_MHz": 23.3, "highest_NQR_line_MHz": 3.88}, "Sb": {"Vzz_1e21_V_per_m2": 2.61, "asymmetry": 0.0, "isotope": "121Sb", "quadrupole_coupling_size_MHz": 34.2, "highest_NQR_line_MHz": 10.3}, "O1": {"Vzz_1e21_V_per_m2": 9.58, "asymmetry": 0.11, "isotope": "17O", "quadrupole_coupling_size_MHz": 5.93, "highest_NQR_line_MHz": 1.77}, "O2": {"Vzz_1e21_V_per_m2": 8.4, "asymmetry": 0.2, "isotope": "17O", "quadrupole_coupling_size_MHz": 5.2, "highest_NQR_line_MHz": 1.55}}}, "structure": {"cell": {"a": 5.733, "c": 14.983}, "sites": [["Ca", "3a", 0, 0, 0], ["Ca", "3a", 0, 0, 0.4904], ["Bi", "3a", 0, 0, 0.2196], ["Sb", "3a", 0, 0, 0.7064], ["O", "9b", 0.0155, 0.3912, 0.4386], ["O", "9b", 0.0721, 0.6899, 0.2853]], "relaxed_in": "r²SCAN", "starting_structure": "a calculated one from the Alexandria database"}, "ground_state": {"method": "r²SCAN", "program": "dft", "energy_above_hull_meV_per_atom": 43, "magnetic_order": "none"}, "notes_on_the_results": {"notes": ["By Löwdin's projections, Bi's p orbital along the axis of Vzz holds 0.54 electrons, and the two across it 0.52 each on average. These counts move charge from anions to cations, so they compare only between sites with like neighbours, and to about 0.03 electron. In our tests an imbalance of under 0.2 electron followed the gradient poorly.", "The remaining notes are on the crystal's structure and ground state.", "Without spin–orbit coupling, a wide gap in r²SCAN of an oxide of Bi is typically within about 10% of the measured edge of absorption."]}, "run_times": {"this_property": ["r²SCAN single point with electric field gradients (10 atoms, 320 k-points, 800 eV cutoff): 33 s on 4 vCPUs (AMD EPYC).", "r²SCAN single point (10 atoms, 320 k-points): 19 s on 4 vCPUs (AMD EPYC).", "Together these used 3.5 vCPU-minutes."]}}